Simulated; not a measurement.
{"formula": "CoPdPt", "space_group": "Cmcm", "property": "magnetic ground state among collinear orders", "method": {"name": "r²SCAN", "program": "dft", "known_error": "On metals of V to Ni other than oxides and halides in our tests, it told rightly whether a magnet has a net moment or is an antiferromagnet in 82 of 96, made strong magnets' net moments 14% too large on average, and gave moments to 13 of 22 that have no magnetic order. Its competing phases and elements may have used any of our builds. Put on one zero, their energies agreed within 0.13 meV per atom in nine of ten, but about one magnetic run in fifty ended in another state."}, "notes": ["The moments are spins alone, and a site's is that within a sphere whose radius is about 0.4 of its atom's shortest bond.", "The values with spin–orbit coupling rest on a further run, with no atom moved and the spins started along c. All the others leave it out.", "Moments that are too large can reverse the polarisation's sign, as they do in iron.", "In our tests r²SCAN made most magnetic metals' net moments too large, a few by over half. A weak moment can be several times too large, and even a large one may not be real."], "caution": "Some of these results are doubtful; see the notes after them.", "values": {"magnetic_order": "ferromagnetic", "kind_of_order_is_decided_in_this_method": true, "net_moment_μB_per_formula_unit": 2.82, "magnetisation_T": 0.79, "site_moments_μB": {"Co": 2.25, "Pd": 0.27, "Pt": 0.44}, "spin_polarisation_at_fermi_level_percent": -63, "with_spin_orbit": {"sizes_of_spin_moments_μB": {"Co": 2.23, "Pd": 0.25, "Pt": 0.42}, "net_spin_moment_μB_per_formula_unit": 2.77}, "without_it_on_the_same_k_points": {"sizes_of_spin_moments_μB": {"Co": 2.24, "Pd": 0.26, "Pt": 0.43}, "net_spin_moment_μB_per_formula_unit": 2.79}, "list_of_orders": [{"order": "parallel spins", "energy_meV_per_magnetic_atom": 0}, {"order": "spins opposed in none of the Co–Co pairs at 2.38 Å, none at 2.70 Å and all at 6.84 Å", "energy_meV_per_magnetic_atom": 19.7}, {"order": "spins opposed in none of the Co–Co pairs at 2.38 Å, half at 2.70 Å and 1/4 at 6.84 Å", "energy_meV_per_magnetic_atom": 115}, {"order": "spins opposed in none of the Co–Co pairs at 2.38 Å, all at 2.70 Å and half at 6.84 Å", "energy_meV_per_magnetic_atom": 171}, {"order": "spins opposed in all of the Co–Co pairs at 2.38 Å, none at 2.70 Å and all at 6.84 Å", "energy_meV_per_magnetic_atom": 277}]}, "structure": {"cell": {"a": 2.701, "b": 15.324, "c": 4.022}, "sites": [["Co", "4c", 0, 0.0412, 0.25], ["Pd", "4c", 0, 0.2051, 0.25], ["Pt", "4c", 0, 0.3927, 0.25]], "relaxed_in": "r²SCAN", "starting_structure": "a calculated one from the Alexandria database"}, "ground_state": {"method": "r²SCAN", "program": "dft", "energy_above_hull_meV_per_atom": 0}, "notes_on_the_results": {"notes": ["By their coarse meshes of k-points, the list's energies can be several meV off.", "The polarisation is averaged over about 0.1 eV, and is negative since it favours the minority spin.", "This is the lowest state found from 11 collinear starts. The list's distances and energies, per Co, are from rougher runs with fewer k-points, on the structure relaxed from parallel spins. With the two compared states relaxed and with the full k-points, the best other state lies 16.9 meV per Co higher. The list leaves out further states, from +225 up."]}}